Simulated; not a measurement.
{"material": "P6₃/mmc Nd(0001) on P4/mmm TiAlN₂(001) [rock salt (100)]", "family": "joints between two conductors", "design": {"substrate": "TiAlN2", "film": "Nd", "fit": 1}, "method": "One abrupt interface between two stoichiometric slabs in vacuum, at 0 K, with the film strained to the substrate. Indices are on the axes of each space group's standard setting. Each crystal was relaxed beforehand in r²SCAN+rVV10 in VASP. The learned potential PET-MAD ranked its faces and endings, and with D3 chose the arrangement, and but for magnetic metals and some other magnets set the film's thinning and inner displacements and each slab's far face, which DFT holds as they are. r²SCAN+rVV10 in our DFT code (PAW, 480 eV, dipole correction) relaxed up to 6 Å on each side of the interface, and the same atoms of each slab alone, for up to three pairs of endings. The values are those of the pair with the highest work of separation less the cost of its two cuts, which is the potential's less what the bare slabs gain in DFT.", "check_against_measurements": {"summary": "The works were compared with published values for 30 pairs. The 6 pairs of solid elements, whose values rest on estimated surface energies, were 0.27 J/m² off (root mean square), but the 24 of a metal on a carbide, nitride or boride, mostly measured as liquid drops and then raised by 28% (the median by which the solid metals' calculated surface energies exceed their liquids' measured surface tensions), were 1.3 J/m² too high on average, and their differences hardly beat predicting none (1.15 against 1.26 J/m²). The work functions of 41 faces, nearly all of elements, were 0.31 eV off, and 0.11 eV too low on average. Works between other compounds, and the distance, are unchecked. About a fifth of the library was added after this comparison: most of its magnets, ordered alloys and semimetals, every crystal of over 24 atoms, and those with Pr, Nd or a noble gas.", "properties": {"work of separation": {"bar": "missed, with an error in a change of 1.18 J/m², against a bar of 0.45 and 1.44 for predicting no change", "least_change_taken_as_resolved": "1.45 J/m²"}, "contact potential": {"bar": "missed, with an error in a change of 0.41 eV, against a bar of 0.30 and 0.82 for predicting no change", "least_change_taken_as_resolved": "0.45 eV"}}}, "warnings": ["Under this face, TiAlN₂'s ordered cell has planes with unlike shares of Al and Ti, where a random alloy's are alike. So its bare levels and the values belong to this ordering and ending, and needn't be the alloy's.", "The 4f electrons of Nd are held in the core, as for a trivalent atom, by pslibrary's PAW files with an added f projector that was set by agreement with VASP.", "TiAlN₂ is a small ordered cell, which stands for a crystal whose mixed atoms are usually disordered.", "Nothing tests how far the two crystals would react in time, or whether this interface could be grown. Other faces, endings or oxygen contents can give very different values."], "caution": "Some of these results are doubtful; see the notes after them.", "substrate": {"formula": "TiAlN2", "space_group": "P4/mmm", "lattice_lengths_A": [2.923, 2.923, 4.207], "face": "(001)", "cells_in_the_ending": 1, "outer_planes_before_relaxing": "TiN, AlN at 2.1 Å", "on_the_relaxed_bare_face": "each element's outermost atom lies at a depth of 0.0 Å for N, 0.0 Å for Ti and 2.1 Å for Al", "bare_work_function_eV": 1.65}, "film": {"formula": "Nd", "space_group": "P6_3/mmc", "lattice_lengths_A": [3.691, 3.691, 11.843], "face": "(0001)", "cells_in_the_ending": 1, "outer_planes_before_relaxing": "Nd, Nd at 3.0 Å", "note": "The lattice lengths are the unstrained crystal's, and the bare levels the strained film's.", "bare_work_function_eV": 3.29}, "fit": "11 cells of Nd(0001) on 16 of TiAlN₂(001), with [1-100] along [120], in 136.7 Å² and 236 atoms; the film is strained by +4.3% and +1.0% in the plane and −3.2% along its normal", "values": {"work_of_separation_J_per_m2": 1.75, "shortest_distance_across_A": 2.71, "contact_potential_eV": 1.64}, "standard_errors": {"work_of_separation_J_per_m2": 0.13, "contact_potential_eV": 0.47, "shortest_distance_across_A": 0.06}, "definitions": {"work_of_separation_J_per_m2": "The energy to part the interface into two relaxed slabs, with the film still strained.", "shortest_distance_across_A": "The shortest distance between an atom of the substrate and one of the film.", "contact_potential_eV": "The film's work function less the substrate's, on the bare faces that join.", "standard_errors": "Rough allowances for tied endings, a field in a slab, charge in r²SCAN's bands or a semimetal's gap on the k-mesh. They aren't statistical, and leave out the method's own error."}, "search": ["the learned potential PET-MAD, with D3's dispersion, relaxed 32 placings of 2 pairs of endings, and has a work of separation of 1.70 J/m² for this one", "TiAlN₂ ends, before relaxing and in one cell of its face, in TiN, AlN at 2.1 Å", "Nd ends, before relaxing and in one cell of its face, in Nd, Nd at 3.0 Å", "TiAlN₂'s indices are on its ordered cell's axes, and its (001) is the (100) face of its parent rock salt", "the potential has no spin, and was given La in place of Nd"], "other_endings": ["in the same DFT with TiAlN₂ ending in AlN, TiN at 2.1 Å, which ranks 0.25 J/m² behind: contact potential +0.71 eV and work of separation 1.49 J/m², with a bare work function of 2.59 eV for TiAlN₂ and Nd–N nearest across (its joined cell's furthest atom, of Nd, moved 3.09 Å; less sure, for a rearranged joined cell and a rearranged bare slab)", "another pair of endings ties with the first, in this ranking or in the potential's alone, so its values could have come first"], "bonding": "shortest distance across 2.71 Å (Nd–N, the film's atom first); contacts within 1.17 times their covalent radii and 0.7 Å of both atoms' shortest: Nd–N 8.0 per nm² at 2.71–2.78 Å, Nd–Ti 21.2 per nm² at 3.02–3.42 Å", "structure": {"cell_A": [[2.923, 5.847, 0.0], [-17.54, 11.694, 0.0], [0.0, 0.0, 35.84]], "symbols": "Al N Ti N Al N Ti N Al N Ti N Al N Ti N Al N Ti N Al N Ti N Al N Ti N Al N Ti N Al N Ti N Al N Ti N Al N Ti N Al N Ti N Al N Ti N Al N Ti N Al N Ti N Al N Ti N Al N Ti N Al N Ti N Al N Ti N Al N Ti N Al N Ti N Al N Ti N Al N Ti N Al N Ti N Al N Ti N Al N Ti N Al N Ti N Al N Ti N Al N Ti N Al N Ti N Al N Ti N Al N Ti N Al N Ti N Al N Ti N Al N Ti N Al N Ti N Al N Ti N Al N Ti N Al N Ti N Al N Ti N Al N Ti N Al N Ti N Al N Ti N Al N Ti N Al N Ti N Al N Ti N Al N Ti N Al N Ti N Nd Nd Nd Nd Nd Nd Nd Nd Nd Nd Nd Nd Nd Nd Nd Nd Nd Nd Nd Nd Nd Nd Nd Nd Nd Nd Nd Nd Nd Nd Nd Nd Nd Nd Nd Nd Nd Nd Nd Nd Nd Nd Nd Nd", "substrate_atoms": 192, "positions_from_the_learned_potential_A": [[-14.62, 11.7, 7.1], [-13.16, 13.16, 7.02], [-13.16, 13.16, 9.18], [-14.62, 11.69, 9.18], [-14.62, 11.69, 11.26], [-13.16, 13.16, 11.26], [-13.15, 13.15, 13.33], [-14.62, 11.69, 13.33], [-14.63, 11.68, 15.39], [-13.15, 13.15, 15.4], [-13.18, 13.13, 17.39], [-14.63, 11.69, 17.4], [-14.62, 14.62, 7.1], [-13.16, 16.08, 7.02], [-13.16, 16.08, 9.18], [-14.62, 14.62, 9.18], [-14.62, 14.62, 11.26], [-13.16, 16.08, 11.26], [-13.16, 16.07, 13.33], [-14.62, 14.62, 13.33], [-14.64, 14.63, 15.4], [-13.15, 16.06, 15.39], [-13.16, 16.05, 17.44], [-14.62, 14.6, 17.4], [-11.69, 8.77, 7.1], [-10.24, 10.23, 7.02], [-10.23, 10.23, 9.18], [-11.69, 8.77, 9.18], [-11.69, 8.77, 11.26], [-10.23, 10.23, 11.26], [-10.23, 10.23, 13.35], [-11.69, 8.77, 13.34], [-11.68, 8.76, 15.45], [-10.23, 10.23, 15.42], [-10.24, 10.23, 17.55], [-11.71, 8.79, 17.44], [-11.69, 11.7, 7.1], [-10.24, 13.16, 7.02], [-10.23, 13.16, 9.18], [-11.69, 11.69, 9.18], [-11.69, 11.69, 11.26], [-10.23, 13.16, 11.26], [-10.23, 13.15, 13.34], [-11.69, 11.69, 13.34], [-11.67, 11.67, 15.43], [-10.24, 13.15, 15.43], [-10.23, 13.18, 17.55], [-11.72, 11.69, 17.45], [-11.69, 14.62, 7.1], [-13.16, 10.23, 7.02], [-13.16, 10.23, 9.18], [-11.69, 14.62, 9.18], [-11.69, 14.62, 11.26], [-13.16, 10.23, 11.26], [-13.15, 10.22, 13.34], [-11.69, 14.61, 13.33], [-11.68, 14.6, 15.41], [-13.16, 10.22, 15.41], [-13.21, 10.24, 17.46], [-11.73, 14.6, 17.47], [-8.77, 5.85, 7.1], [-7.31, 7.31, 7.02], [-7.31, 7.31, 9.18], [-5.85, 11.69, 9.18], [-8.77, 5.85, 11.26], [-7.31, 7.31, 11.26], [-7.31, 7.31, 13.35], [-5.85, 11.69, 13.34], [-5.86, 11.7, 15.45], [-7.32, 7.31, 15.42], [-7.32, 7.29, 17.51], [-5.85, 11.67, 17.44], [-8.77, 8.77, 7.1], [-7.31, 10.23, 7.02], [-7.31, 10.23, 9.18], [-8.77, 8.77, 9.18], [-8.77, 8.77, 11.26], [-7.31, 10.23, 11.26], [-7.31, 10.23, 13.35], [-8.77, 8.77, 13.34], [-8.78, 8.77, 15.46], [-7.32, 10.24, 15.42], [-7.31, 10.22, 17.51], [-8.77, 8.76, 17.47], [-8.77, 11.7, 7.1], [-10.24, 7.31, 7.02], [-10.23, 7.31, 9.18], [-8.77, 11.69, 9.18], [-8.77, 11.69, 11.26], [-10.23, 7.31, 11.26], [-10.23, 7.31, 13.35], [-8.77, 11.69, 13.33], [-8.77, 11.7, 15.47], [-10.24, 7.31, 15.44], [-10.24, 7.31, 17.6], [-8.78, 11.7, 17.48], [-5.85, 5.85, 7.1], [-4.39, 7.31, 7.02], [-4.39, 7.31, 9.18], [-5.85, 5.85, 9.18], [-5.85, 5.85, 11.26], [-4.39, 7.31, 11.26], [-4.38, 7.31, 13.35], [-5.85, 5.85, 13.33], [-5.84, 5.85, 15.43], [-4.37, 7.31, 15.41], [-4.37, 7.3, 17.51], [-5.84, 5.86, 17.42], [-5.85, 8.77, 7.1], [-4.39, 10.23, 7.02], [-4.39, 10.23, 9.18], [-5.85, 8.77, 9.18], [-5.85, 8.77, 11.26], [-4.39, 10.23, 11.26], [-4.38, 10.23, 13.35], [-5.85, 8.77, 13.34], [-5.84, 8.77, 15.43], [-4.37, 10.23, 15.41], [-4.36, 10.23, 17.51], [-5.84, 8.77, 17.41], [-2.92, 2.93, 7.1], [-1.47, 4.39, 7.02], [-1.46, 4.38, 9.18], [-2.92, 2.92, 9.18], [-2.92, 2.92, 11.26], [-1.46, 4.39, 11.26], [-1.46, 4.39, 13.34], [-2.92, 2.93, 13.33], [-2.92, 2.92, 15.44], [-1.44, 4.39, 15.41], [-1.42, 4.39, 17.51], [-2.91, 2.93, 17.42], [-2.92, 5.85, 7.1], [-1.47, 7.31, 7.02], [-1.46, 7.31, 9.18], [-2.92, 5.85, 9.18], [-2.92, 5.85, 11.26], [-1.46, 7.31, 11.26], [-1.46, 7.31, 13.34], [-2.92, 5.85, 13.33], [-2.91, 5.84, 15.43], [-1.46, 7.31, 15.41], [-1.46, 7.3, 17.52], [-2.9, 5.83, 17.42], [-2.92, 8.77, 7.1], [-4.39, 4.39, 7.02], [-4.39, 4.38, 9.18], [-2.92, 8.77, 9.18], [-2.92, 8.77, 11.26], [-4.39, 4.39, 11.26], [-4.38, 4.38, 13.34], [-2.92, 8.77, 13.33], [-2.91, 8.77, 15.44], [-4.39, 4.38, 15.41], [-4.38, 4.38, 17.52], [-2.91, 8.76, 17.48], [-0.0, 0.0, 7.1], [-16.08, 13.16, 7.02], [-16.08, 13.16, 9.18], [2.92, 5.85, 9.18], [0.0, 0.0, 11.26], [-16.08, 13.16, 11.26], [-16.08, 13.16, 13.33], [2.92, 5.85, 13.33], [-0.01, 0.01, 15.42], [-16.09, 13.16, 15.39], [-16.05, 13.14, 17.46], [-17.52, 11.68, 17.42], [-0.0, 2.93, 7.1], [1.46, 4.39, 7.02], [1.46, 4.38, 9.18], [-0.0, 2.92, 9.18], [0.0, 2.92, 11.26], [1.46, 4.39, 11.26], [1.46, 4.39, 13.34], [0.0, 2.93, 13.32], [0.0, 2.94, 15.43], [1.46, 4.4, 15.4], [1.47, 4.4, 17.53], [0.03, 2.94, 17.46], [-0.0, 5.85, 7.1], [-1.47, 1.46, 7.02], [-1.46, 1.46, 9.18], [-0.0, 5.85, 9.18], [0.0, 5.85, 11.26], [-1.46, 1.46, 11.26], [-1.46, 1.47, 13.34], [0.0, 5.85, 13.33], [0.01, 5.86, 15.44], [-1.44, 1.47, 15.41], [-1.41, 1.48, 17.53], [0.02, 5.87, 17.42], [-14.29, 15.34, 28.82], [-15.25, 13.37, 26.09], [-0.0, 4.98, 23.17], [0.41, 2.82, 20.3], [0.07, 1.52, 28.82], [2.03, 5.39, 26.09], [-3.24, 3.04, 23.05], [0.07, 6.47, 20.2], [-3.39, 3.11, 28.82], [-1.43, 6.99, 26.09], [-6.63, 4.74, 23.49], [-3.05, 8.76, 20.35], [-0.2, 5.24, 28.82], [-1.16, 3.27, 26.09], [-3.32, 6.8, 23.31], [-2.79, 5.28, 20.19], [-6.84, 4.71, 28.82], [-4.88, 8.58, 26.09], [-7.39, 12.17, 23.1], [-5.72, 11.0, 20.24], [-3.66, 6.83, 28.82], [-4.62, 4.86, 26.09], [-6.91, 8.43, 22.9], [-5.73, 6.25, 20.23], [-7.38, 12.15, 28.82], [-8.34, 10.18, 26.09], [-10.79, 13.54, 23.05], [-8.81, 11.7, 20.33], [-7.11, 8.43, 28.82], [-8.07, 6.46, 26.09], [-10.55, 9.9, 23.49], [-8.82, 8.72, 20.31], [-10.83, 13.74, 28.82], [-11.79, 11.77, 26.09], [-14.15, 14.97, 23.13], [-11.86, 14.28, 20.24], [-10.57, 10.02, 28.82], [-11.53, 8.05, 26.09], [-14.14, 11.61, 22.58], [-11.84, 9.53, 20.23], [-14.02, 11.62, 28.82], [-12.06, 15.49, 26.09], [0.12, 1.28, 23.47], [-14.42, 17.36, 20.18]], "relaxed_positions_A": [[-14.62, 11.7, 7.1], [-13.16, 13.16, 7.02], [-13.16, 13.16, 9.18], [-14.62, 11.69, 9.18], [-14.62, 11.69, 11.26], [-13.16, 13.16, 11.26], [-13.15, 13.15, 13.35], [-14.62, 11.69, 13.34], [-14.63, 11.68, 15.42], [-13.15, 13.15, 15.4], [-13.18, 13.13, 17.45], [-14.63, 11.7, 17.4], [-14.62, 14.62, 7.1], [-13.16, 16.08, 7.02], [-13.16, 16.08, 9.18], [-14.62, 14.62, 9.18], [-14.62, 14.62, 11.26], [-13.16, 16.08, 11.26], [-13.16, 16.08, 13.34], [-14.62, 14.62, 13.33], [-14.64, 14.64, 15.43], [-13.15, 16.08, 15.4], [-13.16, 16.06, 17.52], [-14.61, 14.61, 17.4], [-11.69, 8.77, 7.1], [-10.24, 10.23, 7.02], [-10.23, 10.23, 9.18], [-11.69, 8.77, 9.18], [-11.69, 8.77, 11.26], [-10.23, 10.23, 11.26], [-10.22, 10.22, 13.36], [-11.69, 8.76, 13.34], [-11.7, 8.76, 15.51], [-10.23, 10.22, 15.45], [-10.25, 10.22, 17.62], [-11.73, 8.79, 17.52], [-11.69, 11.7, 7.1], [-10.24, 13.16, 7.02], [-10.23, 13.16, 9.18], [-11.69, 11.69, 9.18], [-11.69, 11.69, 11.26], [-10.23, 13.16, 11.26], [-10.22, 13.15, 13.35], [-11.69, 11.69, 13.34], [-11.68, 11.67, 15.47], [-10.23, 13.15, 15.44], [-10.26, 13.17, 17.64], [-11.74, 11.68, 17.47], [-11.69, 14.62, 7.1], [-13.16, 10.23, 7.02], [-13.16, 10.23, 9.18], [-11.69, 14.62, 9.18], [-11.69, 14.62, 11.26], [-13.16, 10.23, 11.26], [-13.15, 10.22, 13.35], [-11.69, 14.61, 13.33], [-11.68, 14.6, 15.46], [-13.16, 10.21, 15.43], [-13.22, 10.25, 17.57], [-11.73, 14.6, 17.49], [-8.77, 5.85, 7.1], [-7.31, 7.31, 7.02], [-7.31, 7.31, 9.18], [-5.85, 11.69, 9.18], [-8.77, 5.85, 11.26], [-7.31, 7.31, 11.26], [-7.32, 7.3, 13.37], [-5.85, 11.69, 13.35], [-5.86, 11.69, 15.52], [-7.33, 7.29, 15.45], [-7.32, 7.29, 17.62], [-5.86, 11.65, 17.53], [-8.77, 8.77, 7.1], [-7.31, 10.23, 7.02], [-7.31, 10.23, 9.18], [-8.77, 8.77, 9.18], [-8.77, 8.77, 11.26], [-7.31, 10.23, 11.26], [-7.32, 10.23, 13.37], [-8.77, 8.76, 13.34], [-8.79, 8.75, 15.52], [-7.34, 10.23, 15.45], [-7.34, 10.22, 17.61], [-8.78, 8.74, 17.54], [-8.77, 11.7, 7.1], [-10.24, 7.31, 7.02], [-10.23, 7.31, 9.18], [-8.77, 11.69, 9.18], [-8.77, 11.69, 11.26], [-10.23, 7.31, 11.26], [-10.23, 7.3, 13.36], [-8.77, 11.69, 13.34], [-8.78, 11.7, 15.52], [-10.24, 7.3, 15.47], [-10.27, 7.29, 17.71], [-8.81, 11.69, 17.54], [-5.85, 5.85, 7.1], [-4.39, 7.31, 7.02], [-4.39, 7.31, 9.18], [-5.85, 5.85, 9.18], [-5.85, 5.85, 11.26], [-4.39, 7.31, 11.26], [-4.38, 7.31, 13.37], [-5.85, 5.85, 13.34], [-5.84, 5.85, 15.5], [-4.36, 7.31, 15.45], [-4.36, 7.31, 17.62], [-5.84, 5.87, 17.52], [-5.85, 8.77, 7.1], [-4.39, 10.23, 7.02], [-4.39, 10.23, 9.18], [-5.85, 8.77, 9.18], [-5.85, 8.77, 11.26], [-4.39, 10.23, 11.26], [-4.38, 10.23, 13.37], [-5.85, 8.77, 13.36], [-5.85, 8.77, 15.49], [-4.37, 10.23, 15.45], [-4.36, 10.22, 17.61], [-5.85, 8.77, 17.45], [-2.92, 2.93, 7.1], [-1.47, 4.39, 7.02], [-1.46, 4.38, 9.18], [-2.92, 2.92, 9.18], [-2.92, 2.92, 11.26], [-1.46, 4.39, 11.26], [-1.45, 4.39, 13.36], [-2.92, 2.93, 13.35], [-2.91, 2.93, 15.48], [-1.43, 4.4, 15.44], [-1.4, 4.39, 17.62], [-2.9, 2.93, 17.44], [-2.92, 5.85, 7.1], [-1.47, 7.31, 7.02], [-1.46, 7.31, 9.18], [-2.92, 5.85, 9.18], [-2.92, 5.85, 11.26], [-1.46, 7.31, 11.26], [-1.47, 7.31, 13.36], [-2.92, 5.85, 13.34], [-2.91, 5.84, 15.5], [-1.47, 7.31, 15.45], [-1.44, 7.32, 17.61], [-2.89, 5.82, 17.51], [-2.92, 8.77, 7.1], [-4.39, 4.39, 7.02], [-4.39, 4.38, 9.18], [-2.92, 8.77, 9.18], [-2.92, 8.77, 11.26], [-4.39, 4.39, 11.26], [-4.39, 4.39, 13.36], [-2.92, 8.77, 13.34], [-2.91, 8.77, 15.5], [-4.39, 4.39, 15.45], [-4.37, 4.38, 17.62], [-2.9, 8.77, 17.56], [-0.0, 0.0, 7.1], [-16.08, 13.16, 7.02], [-16.08, 13.16, 9.18], [2.92, 5.85, 9.18], [0.0, 0.0, 11.26], [-16.08, 13.16, 11.26], [-16.09, 13.16, 13.35], [2.92, 5.85, 13.33], [-0.0, 0.02, 15.47], [-16.1, 13.17, 15.42], [-16.02, 13.18, 17.57], [-17.49, 11.7, 17.48], [-0.0, 2.93, 7.1], [1.46, 4.39, 7.02], [1.46, 4.38, 9.18], [-0.0, 2.92, 9.18], [0.0, 2.92, 11.26], [1.46, 4.39, 11.26], [1.46, 4.4, 13.35], [0.0, 2.93, 13.33], [0.01, 2.95, 15.49], [1.46, 4.41, 15.43], [1.51, 4.41, 17.63], [0.05, 2.95, 17.53], [-0.0, 5.85, 7.1], [-1.47, 1.46, 7.02], [-1.46, 1.46, 9.18], [-0.0, 5.85, 9.18], [0.0, 5.85, 11.26], [-1.46, 1.46, 11.26], [-1.46, 1.47, 13.35], [0.0, 5.86, 13.34], [0.02, 5.87, 15.5], [-1.43, 1.47, 15.44], [-1.39, 1.49, 17.62], [0.04, 5.9, 17.5], [-14.28, 15.27, 28.95], [-15.24, 13.3, 26.22], [-0.17, 5.0, 23.35], [0.24, 3.01, 20.27], [0.07, 1.46, 28.95], [2.03, 5.33, 26.22], [-3.36, 2.98, 23.17], [0.2, 6.49, 20.19], [-3.39, 3.05, 28.95], [-1.42, 6.92, 26.22], [-6.76, 4.68, 23.37], [-2.93, 8.72, 20.29], [-0.2, 5.18, 28.95], [-1.16, 3.2, 26.22], [-3.55, 6.77, 23.37], [-2.75, 5.25, 20.21], [-6.84, 4.64, 28.95], [-4.88, 8.52, 26.22], [-7.28, 12.22, 23.28], [-5.84, 10.94, 20.22], [-3.65, 6.77, 28.95], [-4.61, 4.8, 26.22], [-6.88, 8.43, 23.22], [-5.75, 6.32, 20.23], [-7.37, 12.09, 28.95], [-8.33, 10.11, 26.22], [-10.76, 13.6, 23.28], [-9.09, 11.79, 20.26], [-7.11, 8.36, 28.95], [-8.07, 6.39, 26.22], [-10.43, 9.97, 23.37], [-8.71, 8.56, 20.27], [-10.83, 13.68, 28.95], [-11.79, 11.71, 26.22], [-14.32, 15.09, 23.19], [-12.16, 14.19, 20.18], [-10.56, 9.96, 28.95], [-11.52, 7.99, 26.22], [-14.05, 11.43, 22.71], [-11.89, 9.32, 20.17], [-14.02, 11.55, 28.95], [-12.05, 15.43, 26.22], [0.02, 1.26, 23.39], [-14.18, 17.32, 20.17]], "largest_force_eV_per_A": 0.071}, "notes_on_the_results": {"warnings": ["The joined cell has rearranged, moving an atom of Nd in Nd by 2.8 Å, and another search could end elsewhere.", "Alone, the slab of Nd has rearranged, moving an atom of Nd by 1.8 Å. Its bare levels are that slab's, and the work is measured against it."]}, "run_times": ["structure search with the learned potential PET-MAD and D3 (236 atoms): 440 s on 16 vCPUs (AMD EPYC).", "r²SCAN+rVV10 relaxation of a slab in our DFT code, 5 runs (192 to 236 atoms): 383 to 4,203 s each on 16 vCPUs (AMD EPYC, Intel Xeon).", "r²SCAN+rVV10 single point of a slab in our DFT code, 2 runs (236 atoms): 228 to 412 s each on 60 vCPUs (AMD EPYC, Intel Xeon).", "r²SCAN+rVV10 single point of a slab in our DFT code, 2 runs (192 atoms): 287 to 290 s each on 16 vCPUs (Intel Xeon).", "r²SCAN+rVV10 relaxation of a slab in our DFT code (44 atoms): 1,584 s on 16 vCPUs (Intel Xeon).", "r²SCAN+rVV10 single point of a slab in our DFT code (44 atoms): 281 s on 16 vCPUs (Intel Xeon)."]}